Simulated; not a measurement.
{"formula": "CeGaBr", "space_group": "P-3m1", "property": "relaxed structure and formation energy", "method": {"name": "r²SCAN+rVV10", "program": "dft", "known_error": "On layered crystals in our tests, it missed measured formation enthalpies by 0.08 eV per atom and volumes by 1.9% on average. Its competing phases and elements may have used any of our builds. Put on one zero, their energies agreed within 0.13 meV per atom in nine of ten, but about one magnetic run in fifty ended in another state."}, "notes": ["A learned potential took the relaxation's first steps, and DFT finished it. No distortion of lower symmetry was looked for, except any that an order of spins or orbitals brings, so the crystal may be unstable against one.", "The hull is built from a list of measured and predicted phases of these elements, in the same method. Most of those were relaxed by a learned potential and then loosely by DFT, which in a few left the potential's cell as it was.", "The formation energy is relative to fcc Ce, α-Ga and solid Br₂.", "Our list of phases has no other structure of this formula, so none was compared.", "r²SCAN leaves the 4f electron of trivalent Ce at the Fermi level, which can make an insulator a metal. A partly filled 4f shell has several states in r²SCAN, and a calculation can end in one that is up to 0.1 eV per atom above the lowest.", "Its gap is called direct or indirect in the zone of the magnetic cell, which is twice as large as the crystal's primitive cell and folds its bands.", "Beside the open 4f shell of trivalent Ce, Eu or Yb, the gap in r²SCAN+rVV10 usually opens at the 4f levels, and was 4 to 8 times too narrow in our tests on five oxides.", "r²SCAN+rVV10 can choose the wrong magnetic order, or give one to a crystal that really has none.", "The moment on Ce is the spin alone, without the orbital moment, which opposes the spin and is usually larger."], "caution": "Some of these results are doubtful; see the notes after them.", "values": {"formation_energy_eV_per_atom": -1.413, "energy_above_hull_meV_per_atom": 0, "cohesive_energy_eV_per_atom": 4.37, "band_gap_eV": 0.13, "gap_is_direct": false, "least_direct_gap_eV": 0.31, "density_g_per_cm3": 5.65, "volume_Å3_per_atom": 28.39, "magnetic_order": "antiferromagnetic", "kind_of_order_is_decided_in_this_method": false, "net_moment_μB_per_formula_unit": 0.0, "dimensions_of_bonding": 2, "is_polar": false, "nearest_neighbours_Å": {"Ga–Ga": 2.53, "Ce–Br": 3.05, "Ce–Ga": 3.05}, "neighbours": {"Ce": "3 Ga at 3.05 Å and 3 Br at 3.05 Å", "Ga": "3 Ga at 2.53 Å and 3 Ce at 3.05 Å", "Br": "3 Ce at 3.05 Å [BrCe₃ trigonal pyramid]"}, "lowest_mixture_of_other_formulas": [{"formula": "Ce4Ga5Br2", "space_group": "Cmmm", "share_of_atoms": 0.733, "formation_energy_eV_per_atom": -1.095, "structure_is_from": "the Materials Project"}, {"formula": "CeBr3", "space_group": "P6_3/m", "share_of_atoms": 0.267, "formation_energy_eV_per_atom": -2.185, "structure_is_from": "the Materials Project"}], "energy_above_that_mixture_meV_per_atom": -27}, "structure": {"cell": {"a": 4.241, "c": 10.931}, "sites": [["Ce", "2c", 0, 0, 0.195], ["Ga", "2d", "1/3", "2/3", 0.0287], ["Br", "2d", "1/3", "2/3", 0.6386]], "relaxed_in": "r²SCAN+rVV10", "before_relaxation": {"source": "a calculated one from the Open Quantum Materials Database", "space_group": "P-3m1", "cell": {"a": 4.298, "c": 11.472}, "sites": [["Ce", "2c", 0, 0, 0.1873], ["Ga", "2d", "1/3", "2/3", 0.0261], ["Br", "2d", "1/3", "2/3", 0.6524]]}}, "notes_on_the_results": {"notes": ["Through its 3 Br, Ce shares corners with 6 Ce (Ce–Br–Ce 88°). That count leaves out Ga.", "The strongest bonds, judged by their lengths, form layers, and the shortest contact between those is Br–Br at 3.90 Å.", "The magnetic order is undecided, since the states that were compared may fill their orbitals differently."]}, "run_times": {"relaxation_and_ground_state": ["The learned potential PET-MAD, first guess at the structure, which DFT may not use (6 atoms): 12 s on 4 vCPUs (AMD EPYC).", "r²SCAN+rVV10 single point, 4 runs (6 atoms, spin-polarised): from 55 s (72 k-points) to 3.2 min (243 k-points, light settings) on 4 vCPUs (Intel Xeon), summing to 6.2 min.", "r²SCAN+rVV10 single point, 8 runs (spin-polarised, light settings): from 48 s (12 atoms, 144 k-points) to 9.1 min (24 atoms, 72 k-points) on 16 vCPUs (Intel Xeon), summing to 26 min.", "r²SCAN+rVV10 relaxation, 6 runs (spin-polarised): from 92 s (6 atoms, 243 k-points, 9 steps) to 9.2 min (12 atoms, 270 k-points, 4 steps) on 16 vCPUs (Intel Xeon), summing to 33 min.", "r²SCAN+rVV10 relaxation (12 atoms, 120 k-points, spin-polarised, 2 steps): 3.1 min on 32 vCPUs (Intel Xeon).", "r²SCAN+rVV10 single point (6 atoms, 243 k-points, light settings): 8 s on 4 vCPUs (Intel Xeon).", "r²SCAN+rVV10 relaxation, with its SCF unconverged (12 atoms, 120 k-points, spin-polarised): 2.4 min on 16 vCPUs (Intel Xeon).", "r²SCAN+rVV10 single point with band energies, 5 runs (12 atoms, 120 k-points, spin-polarised): from 1.7 min to 5.2 min (both of those: bands at 129 k-points) on 16 vCPUs, summing to 17 min.", "Together these used 23 vCPU-hours."]}}